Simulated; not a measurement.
{"material": "amorphous W₅₈Al₂₁Zr₂₁", "nominal_atomic_percent": {"Al": 21.0, "W": 58.0, "Zr": 21.0}, "how_its_cells_were_made": "The learned potential PET-MAD-S 1.6 cooled 6 melts of about 100 atoms (starting temperature 3100 to 3300 K) at 34 to 36 K/ps, with its pressure corrected to DFT's, to 45% of their starting temperature, and then to 300 K in a few ps. VASP, in r²SCAN at one k-point, without spin, then relaxed each glass's atoms and volume at 0 K. So fast a quench leaves more disorder than a real glass has, and the composition may really crystallise or unmix.", "cell": "Number 2 of 6. One cell's values scatter about the glass's.", "atoms_in_the_cell": {"Al": 22, "W": 60, "Zr": 22}, "structure": {"method": "A learned potential's quench, relaxed in r²SCAN by VASP.", "cubic_cell_side_angstrom": 12.216, "positions_angstrom": {"Al": [[3.88, 8.78, 4.87], [3.25, 12.15, 1.69], [1.49, 1.78, 2.82], [3.18, 5.51, 8.52], [4.98, 9.92, 9.56], [7.36, 10.2, 3.27], [8.15, 8.48, 1.15], [11.35, 0.26, 3.13], [2.71, 9.81, 2.39], [0.48, 3.89, 7.91], [11.84, 2.33, 1.1], [5.39, 7.78, 2.85], [5.96, 11.81, 11.07], [1.81, 11.76, 3.99], [4.84, 3.81, 4.46], [3.64, 5.38, 11.5], [5.88, 1.48, 4.14], [10.94, 2.85, 3.78], [8.47, 9.26, 6.35], [9.1, 4.64, 4.02], [7.65, 6.53, 9.39], [9.14, 7.1, 11.37]], "W": [[0.55, 2.06, 5.55], [2.54, 9.88, 8.6], [4.75, 3.39, 7.33], [7.38, 9.26, 10.69], [4.12, 2.33, 2.29], [6.3, 8.14, 5.36], [9.43, 3.12, 1.28], [1.53, 12.14, 9.66], [7.95, 4.05, 8.4], [9.97, 1.09, 5.51], [7.94, 4.26, 11.35], [0.06, 10.41, 7.96], [1.3, 6.18, 0.85], [9.81, 11.26, 7.44], [6.76, 5.87, 4.14], [10.04, 0.46, 0.38], [6.61, 8.52, 7.95], [8.76, 5.77, 1.59], [10.18, 3.27, 7.01], [3.82, 7.92, 7.44], [3.32, 3.08, 10.01], [3.49, 7.72, 0.71], [0.42, 9.71, 10.46], [1.63, 9.53, 5.76], [3.65, 1.12, 11.56], [11.76, 7.36, 10.9], [0.78, 8.8, 0.82], [5.22, 3.19, 12.13], [0.8, 7.62, 8.27], [1.83, 6.84, 5.88], [9.67, 10.8, 4.62], [2.56, 4.15, 6.08], [11.86, 1.11, 7.83], [2.22, 7.57, 10.5], [8.46, 1.26, 7.66], [10.01, 10.34, 2.03], [11.22, 5.06, 2.4], [3.19, 1.83, 5.01], [4.72, 10.35, 6.87], [4.3, 6.22, 5.09], [2.51, 7.35, 3.18], [12.0, 11.52, 5.66], [7.37, 11.91, 5.69], [12.16, 9.77, 3.44], [7.86, 11.14, 0.66], [0.06, 7.2, 3.54], [5.17, 0.86, 6.7], [5.87, 0.48, 1.54], [6.93, 11.17, 8.31], [2.38, 11.98, 6.67], [10.16, 9.77, 11.7], [4.11, 0.12, 9.06], [8.54, 11.82, 10.26], [2.4, 2.0, 7.84], [7.62, 1.67, 12.2], [1.18, 5.16, 10.36], [5.84, 5.99, 7.38], [11.1, 11.9, 10.04], [5.66, 4.6, 9.73], [10.76, 7.54, 1.27]], "Zr": [[4.7, 11.29, 4.09], [11.6, 5.23, 5.54], [3.01, 10.34, 11.57], [0.42, 2.34, 10.44], [9.39, 7.7, 3.82], [7.37, 3.18, 5.79], [4.97, 7.33, 10.08], [10.98, 4.87, 11.87], [8.61, 6.23, 6.56], [6.88, 3.52, 2.32], [10.55, 5.56, 8.88], [11.2, 8.43, 6.17], [5.51, 9.66, 0.73], [9.64, 2.38, 10.13], [8.42, 0.82, 3.02], [0.57, 11.79, 0.57], [4.26, 5.22, 2.04], [2.09, 3.4, 0.52], [1.81, 4.5, 3.53], [6.37, 1.88, 9.5], [9.75, 8.9, 9.04], [6.36, 6.37, 0.2]]}}, "density": {"method": "The volume that VASP's r²SCAN gave after the learned potential's quench.", "known_error": "Against 31 measured amorphous metals it was 3% high on average, and its root-mean-square error in a change was 9%.", "g_per_cm3": 12.4}, "resistivity": {"method": "Calculated by the Kubo–Greenwood formula, in r²SCAN without spin, by our plane-wave PAW DFT code, at 500 eV on a shifted 3×3×3 mesh. The formula's delta function is broadened to a half-width of 0.1 eV at 1/e of its height. The conductivity is averaged over the axes. The structure is VASP's relaxed one, with no thermal motion, so the temperature enters only by the Fermi function. Spin–orbit coupling, localisation beyond the cell, and a real sample's impurities, voids and surfaces are left out.", "known_error": "It narrowly missed our bar on 93 measured amorphous metals with under 40% of Mn, Fe and Co. It was about 10% low on average, and the root-mean-square error of the logarithm was 26% (32% among films), against 53% for one constant. By a split made afterwards, the 71 that are based on transition metals give 21% against 28%, with 83% of clearly different pairs in the right order, where our bar is 85%. All ten that measure over 300 µΩ cm came out at 0.4 to 0.7 of that. Only one of the 93 held nitrogen, and none was a boride or phosphide of an early transition metal.", "cautions": ["Some of these results are doubtful; see the notes after them."], "at_300_k_microohm_cm": 167.0, "at_other_broadenings_microohm_cm": {"0.05 eV": 165.0, "0.2 eV": 165.0, "0.4 eV": 160.0}, "notes_on_the_results": {"cautions": ["In this cell, the program found no broadening at which the conductivity is level at 300 K.", "Among the checked alloys that were calculated at 100 to 200 µΩ cm, one constant did as well as this method (22%), so a small difference from another such alloy may not be real."]}}, "density_of_states": {"method": "Our sums over the same levels, in r²SCAN without spin, by our plane-wave PAW DFT code, each broadened by exp(−x²/s²) with s = 0.15 eV, and counting both spins.", "known_error": "It wasn't checked against measurements. A measured Sommerfeld coefficient is larger than the bare one, by the electrons' coupling to vibrations and spins.", "at_the_fermi_level_per_ev_and_atom": 0.64}, "run_times": ["r²SCAN ground state and Kubo–Greenwood sums in our DFT code (104 atoms): 298 s on 16 vCPUs (AMD EPYC)."]}